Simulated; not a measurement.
{"formula": "Ca4MnF10", "space_group": "R-3m", "property": "relaxed structure and formation energy", "method": {"name": "r²SCAN+U (U = 1.7 eV on Mn)", "program": "dft", "known_error": "On oxides and halides with a U in our tests, it missed measured formation enthalpies by 0.03 eV per atom and volumes by 1% on average. Its competing phases and elements may have used any of our builds. Put on one zero, their energies agreed within 0.13 meV per atom in nine of ten, but about one magnetic run in fifty ended in another state."}, "notes": ["A learned potential took the relaxation's first steps, and DFT finished it. No distortion of lower symmetry was looked for, except any that an order of spins or orbitals brings, so the crystal may be unstable against one.", "The hull is built from a list of measured and predicted phases of these elements, in the same method. Most of those were relaxed by a learned potential and then loosely by DFT, which in a few left the potential's cell as it was.", "The energies of the metals with a U, and of O₂, F₂ and Cl₂, each have a shift that is fitted to measured formation enthalpies.", "In our tests on fluorides of Cr and Co, the method favoured the metal's higher valence by about 0.2 eV per metal atom, which bears on the energy above the hull.", "A label such as Ca1 counts that element's sites, in the structure's order.", "The formation energy is relative to fcc Ca, Mn's fitted energy and F₂'s fitted energy.", "Our list of phases has no other structure of this formula, so none was compared.", "Its gap is called direct or indirect in the zone of the magnetic cell, which is twice as large as the crystal's primitive cell and folds its bands.", "In our tests on five chlorides and bromides, the gap in r²SCAN with a U was up to 1.5 eV too narrow. We have tested no fluoride, whose gap may be several eV too narrow.", "r²SCAN+U can choose the wrong magnetic order, or give one to a crystal that really has none."], "structure": {"cell": {"a": 3.817, "c": 46.475}, "sites": [["Ca", "6c", 0, 0, 0.2007], ["Ca", "6c", 0, 0, 0.3978], ["Mn", "3a", 0, 0, 0], ["F", "6c", 0, 0, 0.0472], ["F", "6c", 0, 0, 0.1498], ["F", "6c", 0, 0, 0.2517], ["F", "6c", 0, 0, 0.3479], ["F", "6c", 0, 0, 0.4488]], "relaxed_in": "r²SCAN+U (U = 1.7 eV on Mn)", "before_relaxation": {"source": "a calculated one from the Alexandria database", "space_group": "R-3m", "cell": {"a": 3.866, "c": 47.154}, "sites": [["Ca", "6c", 0, 0, 0.2007], ["Ca", "6c", 0, 0, 0.3979], ["Mn", "3a", 0, 0, 0], ["F", "6c", 0, 0, 0.0472], ["F", "6c", 0, 0, 0.1498], ["F", "6c", 0, 0, 0.2517], ["F", "6c", 0, 0, 0.348], ["F", "6c", 0, 0, 0.4489]]}}, "values": {"formation_energy_eV_per_atom": -3.987, "energy_above_hull_meV_per_atom": 11, "band_gap_eV": 5.29, "gap_is_direct": true, "least_direct_gap_eV": 5.29, "density_g_per_cm3": 3.44, "volume_Å3_per_atom": 13.03, "magnetic_order": "antiferromagnetic", "kind_of_order_is_decided_in_this_method": true, "net_moment_μB_per_formula_unit": 0.0, "dimensions_of_bonding": 3, "is_polar": false, "nearest_neighbours_Å": {"Mn–F": 2.19, "Ca–F": 2.32}, "neighbours": {"Ca1 and Ca2": "8 F at 2.32 to 2.37 Å [CaF₈ cube]", "Mn": "8 F (2 at 2.19 and 6 at 2.31 Å) [MnF₈ cube]", "F1": "1 Mn at 2.19 Å and 3 Ca at 2.35 Å", "F2, F3 and F5": "4 Ca at 2.34 to 2.37 Å", "F4": "3 Mn at 2.31 Å and 1 Ca at 2.32 Å"}, "shortest_distances_of_other_pairs_Å": {"Ca–Mn": 3.72, "Ca–Ca": 3.82, "Mn–Mn": 3.82}, "lowest_mixture_of_other_formulas": [{"formula": "CaF2", "space_group": "Fm-3m", "share_of_atoms": 0.8, "formation_energy_eV_per_atom": -4.259, "structure_is_from": "the Materials Project"}, {"formula": "MnF2", "space_group": "P4_2/mnm", "share_of_atoms": 0.2, "formation_energy_eV_per_atom": -2.953, "structure_is_from": "the Materials Project"}], "energy_above_that_mixture_meV_per_atom": 11}, "notes_on_the_results": {"notes": ["Through its 8 F, Ca1 shares edges with 12 Ca. Through its 8 F, Ca2 shares edges with 9 Ca and 3 Mn. Through its 8 F, Mn shares edges with 6 Ca and 6 Mn.", "The relaxed crystal is itself among the listed phases, one from Alexandria.", "Occupations of the d shells' natural orbitals, out of 1 for each spin, with U = 1.7 eV on Mn: Mn, majority 1.00 × 5 and minority 0.05 × 2, 0.04, 0.02 × 2."]}, "run_times": {"relaxation_and_ground_state": ["The learned potential PET-OMat, first guess at the structure, which DFT may not use (15 atoms): 9 s on 4 vCPUs (AMD EPYC).", "r²SCAN+U single point, 5 runs (15 atoms, spin-polarised): from 8 s (64 k-points, light settings) to 16 s (200 k-points) on 4 vCPUs (AMD EPYC), summing to 59 s.", "r²SCAN+U single point, 7 runs (spin-polarised): from 6 s (30 atoms, 49 k-points, light settings) to 2.0 min (60 atoms, 128 k-points) on 16 vCPUs (AMD EPYC), summing to 3.5 min.", "r²SCAN+U relaxation (15 atoms, 64 k-points, spin-polarised, 5 steps): 12 s on 16 vCPUs (AMD EPYC).", "r²SCAN+U single point with band energies, 2 runs (30 atoms, 256 k-points, spin-polarised): 50 s (bands at 71 k-points) and 57 s (bands at 32 k-points) on 16 vCPUs (AMD EPYC).", "Together these used 93 vCPU-minutes."]}}